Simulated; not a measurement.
{"formula": "TaIrSe4", "space_group": "Cm", "property": "band gap", "method": {"name": "HSE06, without phonons or spin–orbit coupling, but for the values that name the coupling", "program": "dft", "known_error": "In our tests on nine compounds of Pd, Pt or Ir without moments, none an oxide, fluoride or chloride, HSE06 missed the measured gap by 0.3 eV on average, either way."}, "notes": ["In our tests on eight semiconductors of Ru or Ir, HSE06's gaps were 0.3 eV wider than measured on average, and r²SCAN's were the nearer in six.", "HSE06's band edges were sought on its k-mesh, at points where the ground state's bands lie at or near their edges, and where its own levels pointed to a narrower gap. So a place that symmetry doesn't fix is usually taken from those bands, and is only rough.", "The change that spin–orbit coupling makes to the gap is from HSE06 made self-consistent with it.", "Coordinates of k are in the reciprocal axes of the conventional cell."], "caution": "The crystal's structure or ground state is in some doubt; see the notes after the results.", "structure": {"cell": {"a": 12.976, "b": 3.595, "c": 5.847, "beta": 104.41}, "sites": [["Ir", "2a", 0, 0, 0], ["Ta", "2a", 0.4908, 0, 0.598], ["Se", "2a", 0.1027, 0, 0.4283], ["Se", "2a", 0.394, 0, 0.1318], ["Se", "2a", 0.6336, 0, 0.9621], ["Se", "2a", 0.8543, 0, 0.6221]], "relaxed_in": "r²SCAN+rVV10", "starting_structure": "a calculated one from the Alexandria database"}, "values": {"band_gap_eV": 0.87, "gap_type": "indirect", "valence_top_at": "near k = (0.09, 0.07, −0.07)", "conduction_bottom_at": "zone-boundary point k = (0, 0, 0.5)", "least_direct_gap_eV": 1.05, "least_direct_gap_at": "near k = (0.19, 0, −0.25)", "band_gap_with_spin_orbit_eV": 0.73, "least_direct_gap_with_spin_orbit_eV": 0.96}, "ground_state": {"method": "r²SCAN+rVV10", "program": "dft", "energy_above_hull_meV_per_atom": 10, "band_gap_eV": 0.53, "band_gap_with_spin_orbit_eV": 0.42, "magnetic_order": "none"}, "notes_on_the_results": {"notes": ["The remaining notes are on the crystal's structure and ground state.", "The crystal lies 10 meV per atom above another structure of this formula, one built by analogy with a form of TaIrTe₄, in space group Pmn2_1."]}, "run_times": {"this_property": ["HSE06 single point with band energies, 2 runs (6 atoms): 18 s (36 k-points, bands at 5 k-points) and 41 s (135 k-points, bands at 7 k-points) on 16 vCPUs (AMD EPYC).", "HSE06 single point (6 atoms, 135 k-points): 62 s on 16 vCPUs (AMD EPYC).", "HSE06+SOC single point with band energies (6 atoms, 36 k-points, bands at 5 k-points): 2.3 min on 16 vCPUs (AMD EPYC).", "Together these used 69 vCPU-minutes."]}}